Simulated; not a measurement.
{"formula": "Ca3AuSb", "space_group": "P2_1/m", "property": "relaxed structure and formation energy", "method": {"name": "r²SCAN+rVV10", "program": "dft", "known_error": "On compounds with a large volume per atom in our tests, it missed measured formation enthalpies by 0.06 eV per atom and volumes by 1.7% on average. Its competing phases and elements may have used any of our builds. Put on one zero, their energies agreed within 0.13 meV per atom in nine of ten, but about one magnetic run in fifty ended in another state."}, "notes": ["DFT took every step of the relaxation. No distortion of lower symmetry was looked for, except any that an order of spins or orbitals brings, so the crystal may be unstable against one.", "The values with spin–orbit coupling rest on a further run, with no atom moved and the spins started along c. All the others leave it out.", "The hull is built from a list of measured and predicted phases of these elements, in the same method. Most of those were relaxed by a learned potential and then loosely by DFT, which in a few left the potential's cell as it was.", "In our tests the cohesive energies of 22 transition metals missed by 0.4 eV per atom on average, and a compound carries its elements' errors in proportion.", "The states at the Fermi level are averaged over about 0.1 eV.", "A label such as Ca1 counts that element's sites, in the structure's order.", "The formation energy is relative to fcc Ca, fcc Au and rhombohedral Sb.", "Our list of phases has no other structure of this formula, so none was compared."], "caution": "Some of these results are doubtful; see the notes after them.", "structure": {"cell": {"a": 8.037, "b": 4.596, "c": 8.55, "beta": 112.86}, "sites": [["Ca", "2e", 0.0535, 0.25, 0.2263], ["Ca", "2e", 0.3293, 0.25, 0.9378], ["Ca", "2e", 0.655, 0.25, 0.4077], ["Au", "2e", 0.072, 0.25, 0.5951], ["Sb", "2e", 0.668, 0.25, 0.8063]], "relaxed_in": "r²SCAN+rVV10", "before_relaxation": {"source": "a calculated one from the Alexandria database", "space_group": "P2_1/m", "cell": {"a": 8.135, "b": 4.602, "c": 8.637, "beta": 110.8}, "sites": [["Ca", "2e", 0.0669, 0.25, 0.2355], ["Ca", "2e", 0.3206, 0.25, 0.9387], ["Ca", "2e", 0.6596, 0.25, 0.4093], ["Au", "2e", 0.0744, 0.25, 0.6005], ["Sb", "2e", 0.6507, 0.25, 0.799]]}}, "values": {"formation_energy_eV_per_atom": -0.888, "energy_above_hull_meV_per_atom": 96, "cohesive_energy_eV_per_atom": 3.54, "band_gap_eV": 0.0, "states_at_fermi_level_per_eV_per_atom": 0.34, "unenhanced_sommerfeld_coefficient_mJ_per_K2_per_mol_of_atoms": 0.81, "density_g_per_cm3": 5.01, "volume_Å3_per_atom": 29.1, "magnetic_order": "ferromagnetic", "kind_of_order_is_decided_in_this_method": false, "net_moment_μB_per_formula_unit": 0.33, "formation_energy_with_spin_orbit_eV_per_atom": -0.894, "band_gap_with_spin_orbit_eV": 0.0, "states_at_fermi_level_with_spin_orbit_per_eV_per_atom": 0.37, "dimensions_of_bonding": 3, "is_polar": false, "nearest_neighbours_Å": {"Au–Au": 2.79, "Ca–Au": 2.85, "Ca–Sb": 3.17}, "neighbours": {"Ca1": "3 Au (1 at 3.10 and 2 at 3.13 Å), 3 Sb (2 at 3.29 and 1 at 3.72 Å) and 5 Ca (2 at 3.65, 2 at 3.86 and 1 at 3.90 Å)", "Ca2": "1 Au at 2.85 Å, 3 Sb (2 at 3.17 and 1 at 3.32 Å) and 8 Ca at 3.42 to 3.90 Å [distorted cuboctahedron]", "Ca3": "3 Au (1 at 3.10 and 2 at 3.18 Å), 3 Sb (1 at 3.37 and 2 at 3.42 Å) and 5 Ca (2 at 3.78, 1 at 3.85 and 2 at 3.86 Å)", "Au": "2 Au at 2.79 Å and 7 Ca at 2.85 to 3.18 Å", "Sb": "9 Ca at 3.17 to 3.72 Å"}, "lowest_mixture_of_other_formulas": [{"formula": "Ca5Sb3", "space_group": "Pnma", "share_of_atoms": 0.533, "formation_energy_eV_per_atom": -1.196, "structure_is_from": "the Materials Project"}, {"formula": "Ca5Au4", "space_group": "P2_1/c", "share_of_atoms": 0.3, "formation_energy_eV_per_atom": -0.757, "structure_is_from": "the Materials Project"}, {"formula": "Ca3Au2", "space_group": "R-3", "share_of_atoms": 0.167, "formation_energy_eV_per_atom": -0.712, "structure_is_by_analogy": true}], "energy_above_that_mixture_meV_per_atom": 96}, "notes_on_the_results": {"notes": ["Started from a learned potential's guess instead, DFT relaxes the crystal into another form, which isn't clearly lower.", "The magnetic order is undecided, since a rougher run with opposed spins, which are slight within the atomic spheres, ended near or below parallel spins and wasn't followed up. DFT often gives a metal weak moments that the real one lacks, so this one's may not be real."]}, "run_times": {"relaxation_and_ground_state": ["The learned potential PET-MAD, first guess at the structure, which DFT may not use (10 atoms): 13 s on 4 vCPUs (AMD EPYC).", "r²SCAN+rVV10 single point, 4 runs (10 atoms): from 11 s (120 k-points, light settings) to 35 s (32 k-points, spin-polarised) on 4 vCPUs, summing to 93 s.", "r²SCAN+rVV10 single point, 12 runs: from 10 s (10 atoms, 120 k-points, spin-polarised, light settings) to 56 s (10 atoms, 324 k-points, spin-polarised) on 16 vCPUs, summing to 4.2 min.", "r²SCAN+rVV10 relaxation, 5 runs (10 atoms): from 13 s (54 k-points, spin-polarised, 5 steps) to 34 s (300 k-points, 6 steps) on 16 vCPUs, summing to 1.8 min.", "r²SCAN+rVV10 single point with band energies (10 atoms, 324 k-points, bands at 236 k-points, spin-polarised): 71 s on 16 vCPUs (Intel Xeon).", "r²SCAN+rVV10 single point with density of states (10 atoms, 80 k-points, 640-point k-mesh for the density of states, spin-polarised): 16 s on 16 vCPUs (Intel Xeon).", "r²SCAN+rVV10+SOC single point with density of states (10 atoms, 80 k-points, 640-point k-mesh for the density of states): 94 s on 16 vCPUs (AMD EPYC).", "Together these used 2.5 vCPU-hours."]}}